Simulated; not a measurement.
{"formula": "Tl3SbS4", "space_group": "P-1", "property": "Seebeck coefficient against doping and temperature", "of": {"carriers": "electrons"}, "method": {"name": "Boltzmann equation at a constant relaxation time, on r²SCAN's bands with spin–orbit coupling and without rVV10", "program": "The DFT code and BoltzTraP2 26.3.1", "known_error": "In our only tests with gaps over 1 eV in r²SCAN, on three oxides and TiCoSb, whose gaps reach 2.2 eV, it fell short of all 14 measured coefficients, typically by a third. Our checks add no k-points between the lines that a note describes, so a value can occasionally be off by several times what they show, above all where many bands cross near an edge, as in a supercell."}, "notes": ["Each mass is that of one parabolic band with as many electrons and the same conductivity or Seebeck coefficient.", "The values without an axis are for grains of all orientations side by side. In so low a symmetry the axes are the conductivity's principal ones, which are found anew at each doping and temperature.", "While one sign of carrier conducts, the coefficient depends on how the relaxation time changes with energy, and not on its length. The second set of values has scattering in proportion to the density of states, which in doped crystals missed measurements by more, nearly always falling short, and sometimes had the wrong sign.", "The highest power factor is sought among the dopings of 10¹⁷ to 10²¹ per cm³ that give the coefficient the carriers' own sign, and leave the Fermi level within 0.5 eV of the gap.", "Doping only moves the Fermi level in the static crystal's bands, which is crude at 10²¹ per cm³. Phonon drag and polarons are left out, and whether the crystal can be so doped or so heated isn't calculated.", "The remaining notes are on the crystal's structure and ground state.", "A measured crystal that otherwise matches it is reported with a distortion to a lower symmetry, which the calculated one lacks.", "The gap in r²SCAN+rVV10 is typically 20 to 30% too narrow, by our tests."], "structure": {"cell": {"a": 6.261, "b": 6.353, "c": 11.623, "alpha": 94.55, "beta": 98.6, "gamma": 103.88}, "sites": [["Tl", "2i", 0.0409, 0.0566, 0.2875], ["Tl", "2i", 0.2281, 0.7766, 0.006], ["Tl", "2i", 0.291, 0.7611, 0.4867], ["Sb", "2i", 0.442, 0.4784, 0.7567], ["S", "2i", 0.1866, 0.5456, 0.2289], ["S", "2i", 0.2444, 0.3135, 0.5683], ["S", "2i", 0.2816, 0.2978, 0.9037], ["S", "2i", 0.4433, 0.8485, 0.7732]], "relaxed_in": "r²SCAN+rVV10", "starting_structure": "a measured one from the Crystallography Open Database"}, "values": {"net_doping_per_cm3": [1e+18, 1e+19, 1e+20, 1e+21], "seebeck_coefficient_microvolt_per_K": {"300 K": [-431, -240, -90, -39], "600 K": [-537, -342, -167, -63], "900 K": [-610, -414, -227, -85]}, "seebeck_coefficient_with_scattering_by_density_of_states_microvolt_per_K": {"300 K": [-375, -185, -39, 41], "600 K": [-464, -268, -90, 38], "900 K": [-527, -330, -141, 14]}, "seebeck_coefficient_by_axis_microvolt_per_K": {"best conducting": {"300 K": [-434, -242, -93, -37], "600 K": [-540, -345, -169, -60], "900 K": [-611, -414, -227, -81]}, "second": {"300 K": [-429, -238, -90, -45], "600 K": [-540, -344, -172, -70], "900 K": [-617, -420, -235, -91]}, "third": {"300 K": [-430, -238, -84, -32], "600 K": [-528, -332, -154, -57], "900 K": [-598, -401, -215, -81]}}, "conductivity_over_relaxation_time_1e18_per_ohm_m_s": {"300 K": [0.07, 0.68, 5.9, 29], "600 K": [0.056, 0.56, 4.9, 25], "900 K": [0.041, 0.4, 3.7, 20]}, "conductivity_over_relaxation_time_by_axis_1e18_per_ohm_m_s": {"best conducting": {"300 K": [0.091, 0.89, 7.9, 40], "600 K": [0.075, 0.74, 6.6, 34], "900 K": [0.055, 0.54, 4.9, 28]}, "second": {"300 K": [0.07, 0.69, 5.8, 32], "600 K": [0.057, 0.56, 5.0, 27], "900 K": [0.042, 0.41, 3.8, 23]}, "third": {"300 K": [0.048, 0.47, 3.9, 14], "600 K": [0.037, 0.37, 3.1, 13], "900 K": [0.026, 0.25, 2.2, 11]}}, "undoped_seebeck_coefficient_microvolt_per_K": {"900 K": -347}, "undoped_seebeck_coefficient_with_scattering_by_density_of_states_microvolt_per_K": {"900 K": -738}, "undoped_seebeck_coefficient_by_axis_microvolt_per_K": {"best conducting": {"900 K": -330}, "second": {"900 K": -570}, "third": {"900 K": -126}}, "undoped_conductivity_over_relaxation_time_1e18_per_ohm_m_s": {"900 K": 0.00085}, "undoped_conductivity_over_relaxation_time_by_axis_1e18_per_ohm_m_s": {"best conducting": {"900 K": 0.0011}, "second": {"900 K": 0.00079}, "third": {"900 K": 0.00072}}, "undoped_carriers_of_each_sign_per_cm3": {"900 K": 1.5e+16}, "fermi_level_above_the_conduction_band_bottom_eV": {"300 K": [-0.06, 0.0, 0.11, 0.32], "600 K": [-0.19, -0.07, 0.07, 0.29], "900 K": [-0.36, -0.18, 0.01, 0.25]}, "conductivity_mass_in_electron_masses": {"300 K": [0.41, 0.41, 0.48, 0.97], "600 K": [0.5, 0.51, 0.58, 1.1], "900 K": [0.69, 0.7, 0.77, 1.4]}, "seebeck_mass_in_electron_masses": {"300 K": [0.62, 0.62, 0.69, 1.3], "600 K": [0.7, 0.71, 0.77, 1.1], "900 K": [0.83, 0.83, 0.87, 0.99]}, "highest_power_factor_over_relaxation_time_1e10_W_per_m_K2_s": {"300 K": 5.0, "600 K": 14, "900 K": 21}, "doping_at_that_power_factor_per_cm3": {"300 K": 4e+19, "600 K": 2e+20, "900 K": 3e+20}, "seebeck_coefficient_at_that_power_factor_microvolt_per_K": {"300 K": -135, "600 K": -135, "900 K": -159}, "gap_of_these_bands_eV": 1.51}, "ground_state": {"method": "r²SCAN+rVV10", "program": "dft", "energy_above_hull_meV_per_atom": 0, "magnetic_order": "none"}, "notes_on_the_results": {"notes": ["The bands have a gap of 1.51 eV, against a gap of 1.58 eV without spin–orbit coupling.", "Within 0.3 eV of their bottom, the conduction bands have minima at a point near k = (0.3, 0.32, −0.36) (2 valleys) and at a point near k = (0.25, 0.25, −0.5) (2 valleys, 0.26 eV higher). Here k is in the reciprocal axes of the conventional cell. Valleys with a barrier of under 15 meV between them count as one. Where two bands cross, the interpolation can make the crossing look like a valley.", "The sums count the calculated bands' states within 1.2 eV of the band edges, with BoltzTraP2's limit on the Fermi function's argument (fd._FD_XMAX) set to 60. For the second set, our script finds the mean squared velocity at each energy in bins of 0.005 meV, on up to eight randomly shifted k-meshes.", "BoltzTraP2 interpolated the bands from 2,699 k-points that symmetry leaves distinct, and misses further points near the edges by about 1 meV. The crystal's lattice planes lie up to 11.4 Å apart, so each k-point near a band edge was put on a line of 16 across the zone, at right angles to those planes. As a check, the sums were repeated with lines of half as many, and with a Fourier series that is smoother from one line to the next, each time with other random shifts. That changes the given tables of Seebeck coefficients and conductivities by 3% or less, with a coefficient's size taken as at least 86 μV/K and at most 500.", "The undoped values hang on the gap, and the coefficient above all on the assumption that electrons and holes have the same relaxation time. At 900 K they hold only for a perfect crystal, since a real one's defects can outnumber so few carriers. At 300 and 600 K so few carriers cross the gap that they aren't given.", "The remaining notes are on the crystal's structure and ground state.", "The crystal's relaxation began in space group P1 with 16 atoms in the primitive cell, and ended within 0.03 Å of the higher symmetry of space group P-1."]}, "run_times": {"this_property": ["r²SCAN single point (16 atoms, 24 k-points): 23 s on 4 vCPUs (AMD EPYC).", "r²SCAN single point (16 atoms, 100 k-points): 18 s on 16 vCPUs (AMD EPYC).", "r²SCAN single point with band energies, 3 runs (16 atoms, 24 k-points): from 13 s (bands at 30 k-points) to 31 s (bands at 115 k-points) on 16 vCPUs (AMD EPYC), summing to 68 s.", "r²SCAN+SOC single point with band energies, 4 runs (16 atoms, 24 k-points): from 55 s (bands at 51 k-points) to 3.1 min (bands at 222 k-points) on 16 vCPUs, summing to 9.0 min.", "r²SCAN+SOC single point with band energies, 9 runs (16 atoms, 24 k-points): from 4.2 min to 39 min (both of those: bands at 244 k-points) on 16 vCPUs (Intel Xeon), summing to 1.7 h.", "BoltzTraP2, band interpolation and Boltzmann transport, 3 runs (16 atoms, 15 bands): from 22 s (1,351 irreducible k-points) to 71 s (2,699 irreducible k-points) on 4 vCPUs (Intel Xeon), summing to 2.7 min.", "BoltzTraP2, band interpolation and search for valleys (16 atoms, 15 bands, 507 irreducible k-points): 4 s on 4 vCPUs (Intel Xeon).", "Together these used 30 vCPU-hours."]}}